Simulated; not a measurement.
{"formula": "ScVO3", "space_group": "Pnma", "property": "magnetic ground state among collinear orders", "method": {"name": "r²SCAN+U (U = 1 eV on V)", "program": "dft", "known_error": "On oxides and halides with a U in our tests, it told rightly whether a magnet has a net moment or is an antiferromagnet in 158 of 184, missed measured ordered moments by 0.3 μB on average, and gave an order to 10 of 11 that really have none."}, "notes": ["The moments are spins alone, and a site's is that within a sphere whose radius is about 0.4 of its atom's shortest bond.", "In our tests on oxides, the gap in r²SCAN with a U missed measured ones by 0.5 eV on average, and was about as often too wide as too narrow."], "caution": "Some of these results are doubtful; see the notes after them.", "structure": {"cell": {"a": 5.336, "b": 7.693, "c": 5.035}, "sites": [["Sc", "4c", 0.0663, 0.25, 0.4786], ["V", "4a", 0, 0, 0], ["O", "4c", 0.4301, 0.25, 0.6445], ["O", "8d", 0.1947, 0.5747, 0.6869]], "relaxed_in": "r²SCAN+U (U = 1 eV on V)", "starting_structure": "a calculated one from the Materials Project"}, "values": {"magnetic_order": "antiferromagnetic", "kind_of_order_is_decided_in_this_method": true, "net_moment_μB_per_formula_unit": 0.0, "site_moments_μB": {"V": [1.51, -1.51]}, "list_of_orders": [{"order": "the ground state's order (spins opposed in none of the V–V pairs at 3.67 Å and all at 3.85 Å)", "energy_meV_per_magnetic_atom": -0.5}, {"order": "spins opposed in none of the V–V pairs at 3.67 Å and half at 3.85 Å", "energy_meV_per_magnetic_atom": -0.2}, {"order": "parallel spins", "energy_meV_per_magnetic_atom": 0}, {"order": "spins opposed in 1/4 of the V–V pairs at 3.67 Å and half at 3.85 Å", "energy_meV_per_magnetic_atom": 8.9}, {"order": "spins opposed in all of the V–V pairs at 3.67 Å and none at 3.85 Å", "energy_meV_per_magnetic_atom": 26}]}, "ground_state": {"method": "r²SCAN+U", "program": "dft", "energy_above_hull_meV_per_atom": 35}, "notes_on_the_results": {"notes": ["By their coarse meshes of k-points, the list's energies can be several meV off.", "Spins are parallel out to 3.67 Å, and opposed in all of the V–V pairs at 3.85 Å and in none at 5.03 Å. The spins form alternating (010) layers, 3.8 Å apart.", "This is the lowest state found from 19 collinear starts. The list's distances and energies, per V, are from rougher runs with fewer k-points, on the structure relaxed from parallel spins. With the two compared states relaxed and with the full k-points, this state lies 0.7 meV per V below parallel spins. The list leaves out further states, from +13.0 up.", "The electrons with a U may settle in several states, and this is the lowest that a search found in this cell."]}}